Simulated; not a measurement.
{"step": "HI* + Cl* → HCl* + I*", "face": "W(110)", "about": "Part of a network of reactions for the thermal atomic layer deposition of W on itself. The slab was cut from the crystal at rev-vdW-DF2's lattice (a = 3.172 Å), and is 6.7 Å thick, with its lowest 50% of atoms held. In rev-vdW-DF2's tests of this slab with Cl, CO and an adatom, a finer k-mesh than the energies' moved an energy of adsorption by up to 0.04 eV (2.1%), a wider cell (where the site was the same) by 0.010 eV (0.5%), and more held layers by 0.02 eV (0.8%), where the percentages are of those energies' mean size.", "method": "Plane-wave PAW DFT in our DFT code. rev-vdW-DF2 made the structures and vibrations, from starts that learned potentials proposed, and r²SCAN+rVV10, optB88-vdW and RPBE are single points on those structures. optB88-vdW is close kin to rev-vdW-DF2, so their agreement shows little, and RPBE has no dispersion, so it binds large fragments too weakly. A star marks what is adsorbed. Each fragment is alone in its cell on a clean face, where a film that grows is crowded and rough. Energies are electronic, with no zero-point energy unless they say so. The slab is W64, with its lowest 32 atoms held, in a cell of 1.14 nm² by 22.5 Å, with a dipole correction. Its k-mesh is 3×3 for structures and 3×3 for energies, which are extrapolated from a Gaussian smearing of 0.2 eV. Each energy had a search for lower electronic states. rev-vdW-DF2's also tested for a magnet, and the other methods have spin only where it found one. Wavenumbers are with the slab held still, so by the reduced mass the stretch of a bond to one of its atoms is too low, by up to about half where that atom is much the lighter. Reactants and products are each at their lowest found, and apart, from runs that aren't among those timed here. Atoms count as bonded within 1.22 times the sum of their covalent radii plus 0.1 Å, and hollows of different stacking aren't told apart.", "search": "The learned potential PET-MAD began 18 scans and 40 guesses with the bonds half made, and refined the lowest, which it also tried at 24 other places. Another learned potential climbed from 32 copies of the lowest tops. DFT tried 2 of the lowest paths, and a lower one may exist. Moves between sites and conformers are taken to be faster than the step. One calculator jumped between all these structures, which is the likely cause of any warning on its trajectory's energy.", "known_errors": ["Against 15 barriers of small molecules on Ru, Rh, Ir and NiAl, derived from measurements (three are those of functionals that match molecular beams, one of them RPBE), the mean absolute error was 0.41 eV (46% of the mean size) in rev-vdW-DF2, 0.50 (55%) in r²SCAN+rVV10, 0.35 (39%) in optB88-vdW and 0.16 (18%) in RPBE. On average rev-vdW-DF2 put the 7 from the gas 0.56 eV (77%) too low, the 5 splittings on the surface 0.29 eV (31%) too low and the 3 recombinations 0.28 eV (22%) too high. In rev-vdW-DF2, 29 differences between them of over 0.2 eV (0.87 on average) were 58% off, and 86% had the right sign. So rev-vdW-DF2 missed our pass mark (0.2 eV and 25%, with differences under 50% off and 85% right in sign). RPBE met it. Trends between faces are barely tested. No measured case had a halogen, a precursor or a large ligand, or was on Mo or a silicide.", "A random 162 steps were searched again on PET-MAD alone, about three times as hard and from another seed. In rev-vdW-DF2 its top was over 0.1 eV lower (about 14% of a typical barrier) in 24, and that much higher in 11. Only 10 of the lower ones were converged saddles that lead to the products, and those were at most 0.5 eV lower.", "As a test of the program alone, VASP made r²SCAN+rVV10 single points on the same structures for 1099 steps of smaller fragments without spin. Its barriers differed from our DFT code's by a mean 0.004 eV (0.6% of their mean size), and by at most 0.03."], "outcome": "The top is a saddle that was converged on DFT's forces, with a negative curvature along its mode. DFT relaxations from its two sides gave the structures before and after it. Those could stop at 0.05 eV/Å, so either may be a shelf and no true minimum.", "top_above_the_reactants_eV": {"rev-vdW-DF2": 0.21, "r²SCAN+rVV10": 0.24, "optB88-vdW": 0.21, "RPBE": 0.24, "range": "0.03 eV, 13% of their mean size (0.03 eV without RPBE)"}, "reaction_energy_eV": {"rev-vdW-DF2": -0.02, "r²SCAN+rVV10": -0.02, "optB88-vdW": -0.05, "RPBE": -0.16, "range": "0.14 eV, of values near zero (0.03 eV without RPBE)", "signs": "too near zero to tell"}, "rates": {"about": "By transition-state theory, at kT/h over the highest in free energy of the top and the two sides, with no tunnelling, diffusion or count of equivalent paths. Where two fragments meet, a constant is per site, and is to be multiplied by both coverages. The adsorbate's atoms vibrate harmonically on a rigid slab, with imaginary modes and those under 50 cm⁻¹ raised to that, which understates the entropy of what is loosely bound.", "°C": [200, 300, 400], "forward": {"rev-vdW-DF2_zero_point_change_to_the_top_eV": -0.04, "rev-vdW-DF2_prefactor_over_the_top_at_300_°C_per_s": "4.1e+12", "log10_rate_constant_per_s": {"rev-vdW-DF2": [10.8, 11.1, 11.4], "r²SCAN+rVV10": [10.5, 10.9, 11.1], "optB88-vdW": [10.8, 11.2, 11.4], "RPBE": [10.5, 10.9, 11.1], "range": [0.3, 0.3, 0.3], "range_without_RPBE": [0.3, 0.3, 0.3]}}, "backward": {"rev-vdW-DF2_zero_point_change_to_the_top_eV": -0.08, "rev-vdW-DF2_prefactor_over_the_top_at_300_°C_per_s": "2.9e+11", "log10_rate_constant_per_s": {"rev-vdW-DF2": [9.8, 10.1, 10.3], "r²SCAN+rVV10": [9.5, 9.8, 10.1], "optB88-vdW": [9.5, 9.8, 10.1], "RPBE": [8.0, 8.6, 9.0], "range": [1.8, 1.5, 1.3], "range_without_RPBE": [0.3, 0.3, 0.2]}}}, "in_rev-vdW-DF2": {"apart": {"HI*": "I to 2 W", "Cl*": "Cl to 3 W", "HCl*": "Cl to 1 W", "I*": "I to 3 W"}, "along_the_path": {"before": {"eV_against_the_top_on_the_structures_mesh": -0.21, "parting_I1–H2_Å": 1.73, "forming_H2–Cl3_Å": 2.75, "bonded": "I to 2 W; Cl to 3 W"}, "top": {"eV_against_the_top_on_the_structures_mesh": 0.0, "parting_I1–H2_Å": 1.85, "forming_H2–Cl3_Å": 1.71, "bonded": "I to 2 W; Cl to 2 W"}, "after": {"eV_against_the_top_on_the_structures_mesh": -0.11, "parting_I1–H2_Å": 2.48, "forming_H2–Cl3_Å": 1.36, "bonded": "I to 3 W; Cl to 2 W"}}, "at_the_top": {"bonds_to_the_slab_Å": {"I1–W(s)": [2.88, 2.91], "Cl3–W(s)": [2.56, 2.63]}, "own_bonds_Å": {"I1–H2": 1.85}, "bader_charge_e": -0.56, "bader_charges_e": {"I1": -0.17, "H2": 0.13, "Cl3": -0.52}, "work_function_eV": {"clean": 5.02, "with_it": 4.49}, "d_band_centre_of_the_bonded_atoms_when_clean_eV": 0.0, "largest_move_of_a_slab_atom_Å": 0.07, "wavenumbers_cm-1": "237i 55 64 101 110 207 339 612 905", "structure_Å": "I1 0.00 0.00 2.54; H2 -1.81 -0.22 2.85; Cl3 -3.37 -0.43 2.19; W(s) 0.17 -1.50 0.05; W(s) -0.76 1.15 0.00; W(s) -2.60 -1.54 0.01; W(s) -3.55 1.09 0.06"}}, "run_times": ["a search for a fragment's poses with the learned potential PET-MAD (66 atoms): 71 s on 16 vCPUs (AMD EPYC).", "a search for a step's saddles with the learned potential PET-MAD (67 atoms): 982 s on 16 vCPUs (AMD EPYC).", "rev-vdW-DF2 search for a saddle and its ends in our DFT code, with the learned potential PET-MAD choosing the steps (67 atoms): 1,202 s on 16 vCPUs (Intel Xeon).", "rev-vdW-DF2 relaxation of a slab in our DFT code (64 atoms): 78 s on 16 vCPUs (Intel Xeon).", "rev-vdW-DF2 single point on a slab in our DFT code, with a search for lower electronic states, 3 runs (64 to 67 atoms): 35 to 558 s each on 16 vCPUs (AMD EPYC).", "r²SCAN+rVV10 single point on a slab in our DFT code, with a search for lower electronic states, 2 runs (64 to 67 atoms): 196 to 376 s each on 16 vCPUs (Intel Xeon).", "optB88-vdW single point on a slab in our DFT code, with a search for lower electronic states, 2 runs (64 to 67 atoms): 75 to 109 s each on 16 vCPUs (AMD EPYC).", "RPBE single point on a slab in our DFT code, with a search for lower electronic states, 2 runs (64 to 67 atoms): 36 to 59 s each on 16 vCPUs (AMD EPYC).", "searches for saddles and their ends with a learned potential, and not DFT (67 atoms): 19 s on one shared H100.", "rev-vdW-DF2 force constants of an adsorbate by finite differences in our DFT code (67 atoms): 647 s on 16 vCPUs (Intel Xeon)."]}